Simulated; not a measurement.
{"formula": "CaCuV2O7", "space_group": "P2/c", "property": "magnetic ground state among collinear orders", "method": {"name": "r²SCAN", "program": "dft", "known_error": "On insulators without a U in our tests, it told rightly whether a magnet has a net moment or is an antiferromagnet in 124 of 135, missed measured ordered moments by 0.4 μB on average, and gave an order to 9 of 22 that really have none. Its competing phases and elements may have used one too. Put on one zero, their energies agreed within 0.13 meV per atom in nine of ten, but about one magnetic run in fifty ended in another state."}, "notes": ["The moments are spins alone, and a site's is that within a sphere whose radius is about 0.4 of its atom's shortest bond.", "A label such as Cu1 counts that element's sites, in the structure's order."], "caution": "Some of these results are doubtful; see the notes after them.", "values": {"magnetic_order": "antiferromagnetic", "kind_of_order_is_decided_in_this_method": false, "net_moment_μB_per_formula_unit": 0.0, "site_moments_μB": {"Cu1": [0.65, -0.65], "Cu2": [0.66, -0.66], "O3": [0.06, -0.06], "O4": [0.05, -0.05], "O6": [0.05, -0.05], "O8": [0.06, -0.06], "O9": [0.06, -0.06], "O10": [0.04, -0.04]}, "list_of_orders": [{"order": "spins opposed in none of the Cu2–Cu2 pairs at 4.43 Å, all at 5.14 Å and none of the Cu1–Cu2 pairs at 5.55 Å", "energy_meV_per_magnetic_atom": -2.8}, {"order": "the ground state's order (spins opposed in all of the Cu2–Cu2 pairs at 4.43 Å, none at 5.14 Å and none of the Cu1–Cu2 pairs at 5.55 Å)", "energy_meV_per_magnetic_atom": -2.8}, {"order": "spins opposed in none of the Cu2–Cu2 pairs at 4.43 Å, all at 5.14 Å and half of the Cu1–Cu2 pairs at 5.55 Å", "energy_meV_per_magnetic_atom": -2.6}, {"order": "parallel spins", "energy_meV_per_magnetic_atom": 0}]}, "structure": {"cell": {"a": 10.088, "b": 8.84, "c": 10.163, "beta": 91.43}, "sites": [["Ca", "2e", 0, 0.0657, 0.25], ["Ca", "4g", 0.3212, 0.445, 0.9326], ["Cu", "2e", 0, 0.4436, 0.25], ["Cu", "4g", 0.3063, 0.0648, 0.9097], ["V", "4g", 0.023, 0.2958, 0.5413], ["V", "4g", 0.3352, 0.203, 0.2117], ["V", "4g", 0.3362, 0.2527, 0.6171], ["O", "2f", 0.5, 0.1451, 0.25], ["O", "4g", 0.0071, 0.1244, 0.5988], ["O", "4g", 0.0193, 0.2867, 0.123], ["O", "4g", 0.0784, 0.4185, 0.8766], ["O", "4g", 0.1915, 0.3564, 0.5596], ["O", "4g", 0.2309, 0.0742, 0.2832], ["O", "4g", 0.3094, 0.3741, 0.2694], ["O", "4g", 0.3083, 0.2153, 0.0445], ["O", "4g", 0.3272, 0.2264, 0.7842], ["O", "4g", 0.3492, 0.0909, 0.5335], ["O", "4g", 0.4519, 0.3781, 0.5756]], "relaxed_in": "r²SCAN", "starting_structure": "a measured one from the Crystallography Open Database"}, "ground_state": {"method": "r²SCAN", "program": "dft", "energy_above_hull_meV_per_atom": 3}, "notes_on_the_results": {"notes": ["By their coarse meshes of k-points, the list's energies can be several meV off.", "The magnetic order is undecided, since the lowest states are too close to rank with confidence. One of them has a net moment of 0.3 μB per formula unit, and the values are for another. Spins are opposed in all of the Cu2–Cu2 pairs at 4.43 Å and in none at 5.14 Å. The spins form alternating (111) layers, 2.0 to 3.5 Å apart.", "This is the lowest state found from 27 collinear starts. The list's distances and energies, per Cu, are from rougher runs with fewer k-points, on the structure relaxed from parallel spins. With the full k-points, and relaxed only where that promised a gain, this state lies 2.8 meV per Cu below parallel spins. Relaxing this order promised next to no gain, so its structure is the one to which the parallel start relaxed. The gap depends on the order: in r²SCAN and on the same k-points, another state, with a net moment of 0.3 μB per formula unit, has a gap that is 0.07 eV narrower. The list leaves out further states, from −2.5 up.", "Without a U, the gap in r²SCAN of a compound with moments on an open d shell can be several times too narrow."]}}